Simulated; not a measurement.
{"series": "Adatoms on Al(111) with Ag in a quarter of its top layer", "what_changes": "the adatom", "about": "These values are gathered from the members' own records, and the series may have further members that aren't given here. A pair of members is compared in the methods that have both. The methods disagree on it if two put it in opposite orders, each by more than any stated margin, and it's otherwise too close to tell if one is within that margin. Signs are counted likewise. A percentage is null where the mean size is within the margin. Agreement between methods doesn't show that they're right.", "quantities": [{"quantity": "barrier for hopping, in the easiest direction, in eV", "methods_and_checks": ["Plane-wave PAW in the DFT code. Sites and paths were searched on a learned potential that was corrected to each member's first method, and were converged in every semilocal one, while any hybrid's values are single points. A barrier for hopping is the highest saddle on the lowest route that was found from the adatom's lowest site to a copy of it, less that site's energy. On flat faces, mostly of metals, r²SCAN+rVV10's barriers have a median error of 26% against 87 measurements, which misses our mark of 20%. No strained, capped, alloyed or partly covered metal was among them."], "members": [{"member": "Al", "r²SCAN+rVV10": 0.239, "PBEsol": 0.168, "RPBE": 0.254}, {"member": "Co", "note": "Its own record lists a doubt, and the adatom is only metastable on the surface. A rearranged structure has an adsorption energy of -4.50 eV in r²SCAN+rVV10.", "r²SCAN+rVV10": 0.359, "PBEsol": 0.705, "RPBE": 0.68}, {"member": "Cu", "r²SCAN+rVV10": 0.274, "PBEsol": 0.212, "RPBE": 0.31}, {"member": "Mo", "note": "Its own record lists a doubt, and the adatom is only metastable on the surface. A rearranged structure has an adsorption energy of -5.65 eV in r²SCAN+rVV10.", "r²SCAN+rVV10": 0.422, "RPBE": 0.422}], "agreement": {"margin": 0.02, "all methods": {"on_each_member's_sign": {"agree": 4, "disagree": 0}, "on_each_pair's_order": {"agree": 5, "disagree": 1}}, "RPBE against r²SCAN+rVV10": {"on_each_member's_sign": {"agree": 4, "disagree": 0}, "on_each_pair's_order": {"agree": 5, "disagree": 1}, "mean_difference": 0.093, "mean_absolute_difference_as_percent_of_the_mean_size": 28.7, "mean_absolute_difference_in_changes_between_members_as_percent_of_their_mean_size": 155.2}, "PBEsol against r²SCAN+rVV10": {"on_each_member's_sign": {"agree": 3, "disagree": 0}, "on_each_pair's_order": {"agree": 3, "disagree": 0}, "mean_difference": 0.071, "mean_absolute_difference_as_percent_of_the_mean_size": 54.9, "mean_absolute_difference_in_changes_between_members_as_percent_of_their_mean_size": 347.5}}}, {"quantity": "barrier for exchange with a surface atom, in eV", "methods_and_checks": ["Plane-wave PAW in the DFT code. Sites and paths were searched on a learned potential that was corrected to each member's first method, and were converged in every semilocal one, while any hybrid's values are single points. In an exchange the adatom takes a surface atom's place, and that atom becomes the adatom. On flat faces, mostly of metals, r²SCAN+rVV10's barriers have a median error of 26% against 87 measurements, which misses our mark of 20%. No strained, capped, alloyed or partly covered metal was among them."], "members": [{"member": "Al", "r²SCAN+rVV10": 0.486, "PBEsol": 0.432, "RPBE": 0.314}, {"member": "Co", "note": "Its own record lists a doubt, and the adatom is only metastable on the surface. A rearranged structure has an adsorption energy of -4.50 eV in r²SCAN+rVV10.", "r²SCAN+rVV10": 0.642, "PBEsol": 0.381, "RPBE": 0.404}, {"member": "Cu", "r²SCAN+rVV10": 0.489, "PBEsol": 0.514, "RPBE": 0.448}, {"member": "Mo", "note": "Its own record lists a doubt, and the adatom is only metastable on the surface. A rearranged structure has an adsorption energy of -5.65 eV in r²SCAN+rVV10.", "r²SCAN+rVV10": 0.752}], "agreement": {"margin": 0.02, "all methods": {"on_each_member's_sign": {"agree": 3, "disagree": 0}, "on_each_pair's_order": {"agree": 0, "disagree": 2, "too_close_to_tell": 1}}, "PBEsol against r²SCAN+rVV10": {"on_each_member's_sign": {"agree": 3, "disagree": 0}, "on_each_pair's_order": {"agree": 0, "disagree": 2, "too_close_to_tell": 1}, "mean_difference": -0.0967, "mean_absolute_difference_as_percent_of_the_mean_size": 21.0, "mean_absolute_difference_in_changes_between_members_as_percent_of_their_mean_size": 183.3}, "RPBE against r²SCAN+rVV10": {"on_each_member's_sign": {"agree": 3, "disagree": 0}, "on_each_pair's_order": {"agree": 1, "disagree": 1, "too_close_to_tell": 1}, "mean_difference": -0.15, "mean_absolute_difference_as_percent_of_the_mean_size": 27.9, "mean_absolute_difference_in_changes_between_members_as_percent_of_their_mean_size": 126.3}}}, {"quantity": "adsorption energy, in eV", "methods_and_checks": ["Plane-wave PAW in the DFT code. Sites and paths were searched on a learned potential that was corrected to each member's first method, and were converged in every semilocal one, while any hybrid's values are single points. An adsorption energy is from the clean slab and the free atom, and is negative where the atom binds. Against 26 measured adsorption energies of metal atoms, nearly all on metals, r²SCAN+rVV10's median error is 26% (0.53 eV; always guessing the measured median gives 15%), and it binds too strongly in 21. That misses our mark of 10%."], "members": [{"member": "Al", "r²SCAN+rVV10": -2.722, "PBEsol": -2.786, "RPBE": -2.287}, {"member": "Co", "note": "Its own record lists a doubt, and the adatom is only metastable on the surface. A rearranged structure has an adsorption energy of -4.50 eV in r²SCAN+rVV10.", "r²SCAN+rVV10": -3.069, "PBEsol": -4.169, "RPBE": -3.051}, {"member": "Cu", "r²SCAN+rVV10": -3.008, "PBEsol": -3.046, "RPBE": -2.351}, {"member": "Mo", "note": "Its own record lists a doubt, and the adatom is only metastable on the surface. A rearranged structure has an adsorption energy of -5.65 eV in r²SCAN+rVV10.", "r²SCAN+rVV10": -2.482, "PBEsol": -3.156, "RPBE": -2.388}, {"member": "W", "note": "Its own record lists a doubt, and the adatom is only metastable on the surface. A rearranged structure has an adsorption energy of -7.28 eV in r²SCAN+rVV10.", "r²SCAN+rVV10": -3.367, "PBEsol": -3.997, "RPBE": -3.164}], "agreement": {"margin": 0.02, "all methods": {"on_each_member's_sign": {"agree": 5, "disagree": 0}, "on_each_pair's_order": {"agree": 7, "disagree": 3}}, "PBEsol against r²SCAN+rVV10": {"on_each_member's_sign": {"agree": 5, "disagree": 0}, "on_each_pair's_order": {"agree": 7, "disagree": 3}, "mean_difference": -0.501, "mean_absolute_difference_as_percent_of_the_mean_size": 17.1, "mean_absolute_difference_in_changes_between_members_as_percent_of_their_mean_size": 129.1}, "RPBE against r²SCAN+rVV10": {"on_each_member's_sign": {"agree": 5, "disagree": 0}, "on_each_pair's_order": {"agree": 8, "disagree": 2}, "mean_difference": 0.281, "mean_absolute_difference_as_percent_of_the_mean_size": 9.6, "mean_absolute_difference_in_changes_between_members_as_percent_of_their_mean_size": 76.5}}}]}